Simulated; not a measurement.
{"material": "Ta₂B on c-BN(001)", "family": "contacts to nitride semiconductors", "design": {"semiconductor": "c-BN", "face": "(001)", "contact": "Ta2B"}, "name": "Ta₂B on c-BN(001)", "semiconductor": "c-BN", "semiconductor_face": "(001)", "contact": "Ta2B", "contact_structure": "relaxed from COD 1511330", "contact_space_group": "I4/mcm", "spin": "none, so any magnetic order is left out", "terminating_element": null, "segregated_element": null, "method": "Periodic cells of alternating semiconductor and contact, each with two interfaces and its own orientation of the contact, which takes the strain. The learned potential PET-MAD chose each cell's endings and arrangement. Our DFT code then relaxed all but the semiconductor's middle in r²SCAN (PAW, 480 eV). A barrier joins r²SCAN's Fermi level to the bulk's HSE06 band edges through the electrostatic potential in that middle, with spin–orbit coupling in the valence edge. It and the interface energy are means of the cell's two interfaces. The interface energy is against the bulk semiconductor and the strained contact, whose strain energy is the learned potential's, at the chemical potentials given, which are in the middle of any range that is left free, and against the pure element for any added atoms. That with no reservoir has each cell at the potentials that favour it least, of those that the two crystals allow. A relaxation has settled once its forces are under 0.12 eV/Å and the next step promises under 0.03 eV, or once they are under 0.35 eV/Å and two steps have gained under 0.03 eV.", "check_against_measurements": {"summary": "This method failed its comparison with measurements on such contacts. Against published electron barriers of 13 contacts on GaN and AlN, it was 1.16 eV off (root mean square), though studies of n-type and p-type layers differ by more than that among themselves. Within one study, the difference between two contacts was 1.00 eV off, which is worse than the 0.42 eV of predicting none. AlGaN₂, BN, most compounds and interface energies are unchecked. That comparison came before the search was made to favour stoichiometric faces, and a rerun of most of its cases was still worse than predicting none. The calculated gaps of GaN and AlN are 3.15 and 5.61 eV, against a measured 3.43 (Liu et al., MRS Proceedings) and 6.02 (Physical Review B 82, 075208, 2010). So these values are this method's, and aren't known to be a real contact's.", "properties": {}}, "notes": ["with one cell, the barrier is that of the arrangement found, and another search could give a different one", "every interface is clean and at 0 K; the search lets the outer 3 to 4 Å of each crystal mix, which for a reactive metal can take up most or all of the contact, as that may be only 11 Å thick", "the search is short and can miss the lowest arrangement, and the barriers have no image lowering or band bending", "the k-mesh is shifted to leave out the zone's centre, so states at a band's very edge aren't sampled; a negative barrier means that the Fermi level lies in the band, and its size is rough", "VASP supplied the band edges' small steps from the k-mesh to the true extrema, and the spin–orbit shift", "in choosing the cells, any more or less N than a stoichiometric face has was priced at whichever end of the semiconductor's range of chemical potentials favours it least"], "electron_barrier_eV": 1.81, "hole_barrier_eV": 3.97, "hse06_band_gap_eV": 5.78, "interface_energy_J_per_m2": 3.41, "interface_energy_with_no_reservoir_J_per_m2": 4.49, "values_are": "means over the cells", "cells_without_a_result": 0, "barrier_standard_error_eV": 0.27, "barrier_standard_error_is": "from the 0.27 eV by which such a contact's cells usually scatter", "chemical_potentials_against_the_elements_eV": {"B": -0.88, "N": -1.76, "Ta": -0.44}, "cells": [{"contact_face": "(001)", "contact_strains_percent": [-1.3, -1.3], "area_angstrom2": 32.6, "formula": "B55N48Ta24", "electron_barrier_eV": 1.81, "hole_barrier_eV": 3.97, "interface_energy_J_per_m2": 3.41, "k_mesh": [6, 6, 1], "largest_force_eV_per_angstrom": 0.225, "relaxation_settled": true, "thickest_mixed_layer_angstrom": 0.0, "contact_atoms": 34, "contact_atoms_over_3.6_angstrom_from_the_semiconductors": 22, "structure_from_the_learned_potential": {"lattice_angstrom": [[2.555, 5.11, 0.0], [-5.11, 2.555, 0.0], [-2.567, -0.0, 31.715]], "species": ["Ta", "Ta", "Ta", "Ta", "B", "B", "Ta", "Ta", "Ta", "Ta", "N", "N", "N", "N", "B", "B", "B", "B", "B", "N", "N", "N", "N", "N", "B", "B", "B", "B", "B", "N", "N", "N", "N", "N", "B", "B", "B", "B", "B", "N", "N", "N", "N", "N", "B", "B", "B", "B", "B", "N", "N", "N", "N", "N", "B", "B", "B", "B", "B", "N", "N", "N", "N", "N", "B", "B", "B", "B", "B", "N", "N", "N", "N", "N", "B", "B", "B", "B", "B", "N", "N", "N", "N", "N", "B", "B", "B", "B", "B", "N", "N", "N", "N", "N", "B", "B", "B", "B", "B", "N", "N", "N", "N", "Ta", "Ta", "Ta", "Ta", "B", "B", "Ta", "Ta", "Ta", "Ta", "B", "B", "Ta", "Ta", "Ta", "Ta", "B", "B", "Ta", "Ta", "Ta", "Ta", "B", "B"], "cartesian_positions_angstrom": [[-1.763, 2.542, -12.15], [-1.282, 5.606, -12.149], [1.782, 5.121, -12.151], [-3.809, 4.611, -12.15], [0.012, 3.83, -11.034], [-3.822, 2.552, -10.74], [-0.015, 5.922, -9.723], [0.035, 1.742, -9.72], [-2.042, 3.812, -9.706], [-3.047, 6.405, -9.706], [-3.8, 4.982, -8.155], [-1.288, 5.235, -8.155], [1.343, 5.104, -8.139], [-1.323, 2.558, -8.14], [-2.544, 5.109, -7.283], [-0.022, 5.119, -7.263], [0.041, 2.539, -7.263], [2.293, 5.114, -7.064], [-2.273, 2.548, -7.067], [0.014, 3.828, -6.345], [-2.552, 6.396, -6.318], [-2.536, 3.818, -6.318], [0.02, 1.266, -6.312], [-2.556, 1.286, -6.315], [1.272, 3.832, -5.391], [-1.245, 3.841, -5.393], [-1.274, 6.402, -5.394], [-3.814, 3.824, -5.397], [-1.268, 1.28, -5.361], [-1.269, 5.116, -4.522], [1.286, 2.554, -4.523], [1.275, 5.11, -4.506], [-1.262, 2.56, -4.509], [-3.827, 2.559, -4.515], [0.003, 5.111, -3.591], [-2.55, 2.557, -3.596], [-2.546, 5.112, -3.6], [0.01, -0.002, -3.594], [0.012, 2.556, -3.594], [0.0, 6.387, -2.71], [-2.555, 3.832, -2.71], [-2.555, 6.387, -2.71], [0.0, 1.278, -2.71], [0.0, 3.832, -2.71], [1.278, 3.832, -1.807], [-1.278, 1.278, -1.807], [-1.278, 3.832, -1.807], [-1.278, 6.387, -1.807], [-3.832, 3.832, -1.807], [1.278, 5.11, -0.903], [-1.278, 2.555, -0.903], [-1.278, 5.11, -0.903], [-3.832, 2.555, -0.903], [-3.832, 5.11, -0.903], [-2.555, 5.11, 0.0], [0.0, 0.0, 0.0], [0.0, 2.555, 0.0], [0.0, 5.11, 0.0], [-2.555, 2.555, 0.0], [-2.555, 6.387, 0.903], [0.0, 1.278, 0.903], [0.0, 3.832, 0.903], [0.0, 6.387, 0.903], [-2.555, 3.832, 0.903], [-1.278, 3.832, 1.807], [-1.278, 6.387, 1.807], [-3.832, 3.832, 1.807], [1.278, 3.832, 1.807], [-1.278, 1.278, 1.807], [-1.278, 5.11, 2.71], [-3.832, 2.555, 2.71], [-3.832, 5.11, 2.71], [1.278, 5.11, 2.71], [-1.278, 2.555, 2.71], [-0.0, 2.554, 3.606], [-0.0, 5.108, 3.599], [-2.553, 2.558, 3.597], [-2.554, 5.11, 3.599], [0.002, 0.004, 3.596], [0.008, 6.382, 4.514], [-2.555, 6.398, 4.511], [-2.546, 3.833, 4.521], [0.001, 3.832, 4.527], [0.011, 1.275, 4.53], [-1.274, 6.383, 5.367], [1.278, 3.849, 5.398], [-1.268, 1.258, 5.4], [-3.814, 3.835, 5.406], [-1.28, 3.821, 5.406], [-3.83, 2.561, 6.326], [-1.287, 5.094, 6.325], [-1.29, 2.544, 6.333], [-3.82, 5.115, 6.329], [1.278, 5.106, 6.349], [-2.565, 2.276, 7.075], [-2.55, 5.384, 7.077], [0.006, 0.036, 7.277], [-0.008, 5.078, 7.273], [0.002, 2.552, 7.294], [-2.544, 1.328, 8.149], [-2.562, 6.331, 8.152], [0.13, 1.301, 8.171], [-0.125, 3.81, 8.164], [1.292, 3.055, 9.72], [-1.3, 2.048, 9.719], [-4.303, 2.58, 9.737], [-0.816, 5.083, 9.734], [-2.561, 3.829, 10.756], [1.274, 5.107, 11.05], [-2.547, 5.892, 12.162], [0.492, 1.291, 12.163], [-2.573, 1.769, 12.163], [-0.503, 3.817, 12.161], [1.272, 5.106, 13.14], [-2.559, 3.83, 13.667], [-1.256, 2.046, 14.631], [1.247, 3.06, 14.631], [-0.776, 5.134, 14.632], [-4.344, 2.529, 14.633], [-2.559, 3.829, 15.59], [1.274, 5.107, 16.136], [-2.533, 5.879, 17.094], [-2.584, 1.783, 17.095], [0.503, 1.302, 17.096], [-0.511, 3.806, 17.095], [1.274, 5.106, 18.06], [-2.557, 3.83, 18.587]]}, "structure_relaxed_in_r2scan": {"lattice_angstrom": [[2.555, 5.11, 0.0], [-5.11, 2.555, 0.0], [-2.557, 0.002, 31.66]], "species": ["Ta", "Ta", "Ta", "Ta", "B", "B", "Ta", "Ta", "Ta", "Ta", "N", "N", "N", "N", "B", "B", "B", "B", "B", "N", "N", "N", "N", "N", "B", "B", "B", "B", "B", "N", "N", "N", "N", "N", "B", "B", "B", "B", "B", "N", "N", "N", "N", "N", "B", "B", "B", "B", "B", "N", "N", "N", "N", "N", "B", "B", "B", "B", "B", "N", "N", "N", "N", "N", "B", "B", "B", "B", "B", "N", "N", "N", "N", "N", "B", "B", "B", "B", "B", "N", "N", "N", "N", "N", "B", "B", "B", "B", "B", "N", "N", "N", "N", "N", "B", "B", "B", "B", "B", "N", "N", "N", "N", "Ta", "Ta", "Ta", "Ta", "B", "B", "Ta", "Ta", "Ta", "Ta", "B", "B", "Ta", "Ta", "Ta", "Ta", "B", "B", "Ta", "Ta", "Ta", "Ta", "B", "B"], "cartesian_positions_angstrom": [[-1.746, 2.533, -12.172], [-1.302, 5.574, -12.172], [1.743, 5.129, -12.172], [-3.811, 4.643, -12.171], [-0.001, 3.83, -10.972], [-3.834, 2.553, -10.699], [-0.015, 5.934, -9.733], [0.011, 1.727, -9.732], [-2.056, 3.834, -9.714], [-3.057, 6.383, -9.714], [-3.815, 4.982, -8.143], [-1.297, 5.236, -8.143], [1.323, 5.097, -8.135], [-1.324, 2.569, -8.134], [-2.556, 5.11, -7.297], [-0.033, 5.125, -7.28], [0.031, 2.54, -7.28], [2.298, 5.113, -7.102], [-2.3, 2.554, -7.102], [-0.009, 3.832, -6.342], [-2.57, 6.398, -6.322], [-2.549, 3.823, -6.322], [0.006, 1.265, -6.314], [-2.556, 1.29, -6.316], [1.25, 3.827, -5.424], [-1.262, 3.842, -5.418], [-1.287, 6.4, -5.431], [-3.824, 3.82, -5.42], [-1.275, 1.277, -5.39], [-1.278, 5.12, -4.521], [1.274, 2.554, -4.52], [1.27, 5.107, -4.509], [-1.274, 2.557, -4.51], [-3.834, 2.551, -4.512], [-0.004, 5.111, -3.611], [-2.556, 2.556, -3.61], [-2.556, 5.11, -3.619], [-0.001, -0.001, -3.61], [-0.0, 2.554, -3.611], [0.0, 6.387, -2.71], [-2.555, 3.832, -2.71], [-2.555, 6.387, -2.71], [0.0, 1.278, -2.71], [0.0, 3.832, -2.71], [1.278, 3.832, -1.807], [-1.278, 1.278, -1.807], [-1.278, 3.832, -1.807], [-1.278, 6.387, -1.807], [-3.832, 3.832, -1.807], [1.278, 5.11, -0.903], [-1.278, 2.555, -0.903], [-1.278, 5.11, -0.903], [-3.832, 2.555, -0.903], [-3.832, 5.11, -0.903], [-2.555, 5.11, 0.0], [0.0, 0.0, 0.0], [0.0, 2.555, 0.0], [0.0, 5.11, 0.0], [-2.555, 2.555, 0.0], [-2.555, 6.387, 0.903], [0.0, 1.278, 0.903], [0.0, 3.832, 0.903], [0.0, 6.387, 0.903], [-2.555, 3.832, 0.903], [-1.278, 3.832, 1.807], [-1.278, 6.387, 1.807], [-3.832, 3.832, 1.807], [1.278, 3.832, 1.807], [-1.278, 1.278, 1.807], [-1.278, 5.11, 2.71], [-3.832, 2.555, 2.71], [-3.832, 5.11, 2.71], [1.278, 5.11, 2.71], [-1.278, 2.555, 2.71], [0.0, 2.555, 3.618], [-0.001, 5.106, 3.61], [-2.554, 2.558, 3.61], [-2.556, 5.107, 3.61], [0.002, 0.002, 3.611], [0.004, 6.382, 4.506], [-2.556, 6.391, 4.507], [-2.552, 3.832, 4.516], [-0.003, 3.834, 4.522], [0.004, 1.276, 4.52], [-1.276, 6.389, 5.388], [1.273, 3.848, 5.421], [-1.271, 1.258, 5.422], [-3.821, 3.837, 5.424], [-1.287, 3.828, 5.428], [-3.822, 2.556, 6.318], [-1.288, 5.112, 6.318], [-1.288, 2.547, 6.321], [-3.823, 5.115, 6.322], [1.278, 5.107, 6.337], [-2.557, 2.299, 7.102], [-2.554, 5.364, 7.102], [0.011, 0.032, 7.281], [-0.011, 5.077, 7.281], [-0.001, 2.555, 7.296], [-2.542, 1.324, 8.133], [-2.568, 6.34, 8.135], [0.127, 1.296, 8.143], [-0.128, 3.814, 8.143], [1.271, 3.056, 9.715], [-1.276, 2.054, 9.715], [-4.289, 2.569, 9.734], [-0.828, 5.098, 9.732], [-2.558, 3.832, 10.698], [1.274, 5.11, 10.972], [-2.538, 5.921, 12.173], [0.462, 1.301, 12.172], [-2.578, 1.745, 12.172], [-0.468, 3.81, 12.172], [1.275, 5.11, 13.171], [-2.558, 3.833, 13.593], [-1.248, 2.072, 14.611], [1.242, 3.038, 14.611], [-0.796, 5.143, 14.61], [-4.32, 2.522, 14.61], [-2.558, 3.833, 15.612], [1.274, 5.11, 16.05], [-2.525, 5.903, 17.051], [-2.591, 1.762, 17.051], [0.48, 1.31, 17.05], [-0.486, 3.8, 17.05], [1.274, 5.11, 18.068], [-2.558, 3.833, 18.49]]}}], "notes_on_the_results": {"notes": ["the search could add or remove atoms at the chemical potentials given, as if from a reservoir, and the interface energy includes what that gained; had the two crystals been their only source, with pure elements left over, the same cells would give 4.49 J/m², or less if those elements reacted in turn"]}, "run_times": ["structure search with the learned potential PET-MAD, 2 runs (127 to 156 atoms): 921 to 1,212 s each on 16 vCPUs (AMD EPYC).", "r²SCAN relaxation in our DFT code (127 atoms): 206 s on 16 vCPUs (AMD EPYC).", "r²SCAN single point in our DFT code (127 atoms): 454 s on 16 vCPUs (AMD EPYC)."]}